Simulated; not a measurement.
{"formula": "YZr2Co2", "space_group": "I4/mmm", "property": "electric field gradients and quadrupole couplings", "method": {"name": "r²SCAN", "program": "dft", "known_error": "In our tests on 74 crystals, none a known magnet or with a U, 83 quadrupole couplings lay typically 10% from the measured ones, but small ones can be far off, and in four salts with nearly degenerate d orbitals Fe's Mössbauer splittings were mostly 1.6 to 3 times too large."}, "notes": ["The gradients are for atoms at rest. Vzz is the tensor's principal value of largest size. A coupling is the size of eQVzz/h, for the isotope's tabulated quadrupole moment Q (Stone, IAEA, INDC(NDS)-0833, 2021).", "The gradients are those of the magnetic state, whose order, uneven filling of the orbitals or slight distortion can give a site a gradient or an asymmetry that the structure's symmetry forbids. Where it makes a site's atoms differ, the largest is given. An NQR line leaves out the hyperfine field of that order, which would split it.", "The remaining notes are on the crystal's structure and ground state.", "r²SCAN puts the magnetic metals Cr, Fe and Co too low in energy beside many of their compounds, so one that has been made can seem unstable, most of all where that element is among its competing phases."], "caution": "Some of these results are doubtful; see the notes after them.", "values": {"sites": {"Y": {"Vzz_1e21_V_per_m2": 5.01, "asymmetry": 0.0}, "Zr": {"Vzz_1e21_V_per_m2": 6.63, "asymmetry": 0.0, "isotope": "91Zr", "quadrupole_coupling_size_MHz": 28.2, "highest_NQR_line_MHz": 8.46}, "Co": {"Vzz_1e21_V_per_m2": -0.19, "asymmetry": 0.0, "Vzz_axis": "along c (towards a neighbouring Co)", "isotope": "59Co", "quadrupole_coupling_size_MHz": 1.92, "highest_NQR_line_MHz": 0.412}}}, "structure": {"cell": {"a": 4.409, "c": 10.068}, "sites": [["Y", "2a", 0, 0, 0], ["Zr", "4d", 0, 0.5, 0.25], ["Co", "4e", 0, 0, 0.3912]], "relaxed_in": "r²SCAN", "starting_structure": "a calculated one from the Alexandria database"}, "ground_state": {"method": "r²SCAN", "program": "dft", "energy_above_hull_meV_per_atom": 156, "magnetic_order": "antiferromagnetic", "kind_of_order_is_decided_in_this_method": false}, "notes_on_the_results": {"notes": ["By Löwdin's projections, Co's d orbitals hold 7.88 electrons, and dxy + dx²−y² − (dxz + dyz)/2 − dz² is +0.03, with z along the axis of Vzz. These counts move charge from anions to cations, so they compare only between sites with like neighbours, and to about 0.03 electron. A positive imbalance makes Vzz more positive, but uneven p orbitals, which aren't counted, often outweigh it.", "At Y and Zr, a coarser mesh of k-points may change the gradient by up to a quarter, or by 0.04 × 10²¹ V/m² where it is small.", "The remaining notes are on the crystal's structure and ground state.", "The magnetic order is undecided, since the lowest states are too close to rank with confidence. DFT often gives a metal weak moments that the real one lacks, so this one's may not be real."]}, "run_times": {"this_property": ["r²SCAN single point with electric field gradients, 2 runs (10 atoms, spin-polarised): 49 s (968 k-points) and 87 s (2,028 k-points) on 16 vCPUs (AMD EPYC).", "r²SCAN single point (10 atoms, 486 k-points, spin-polarised): 38 s on 16 vCPUs (AMD EPYC).", "Together these used 46 vCPU-minutes."]}}